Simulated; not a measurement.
{"material": "amorphous Y₀.₉Si₀.₁O₁.₅₅ on GaN", "family": "amorphous insulators on GaN and silicon carbide", "design": {"channel": "GaN", "host": "Y", "guest": "Si", "share": 0.1, "nitrogen": 0}, "what": "one cell of amorphous Y₀.₉Si₀.₁O₁.₅₅", "formula": "Y36O62Si4", "method": "Quenched from the melt with the learned potential PET-MAD, which also gave the vibrations, and relaxed with its cell in r²SCAN (our DFT code). The gap with vibrations is from one snapshot, so its difference from the gap at rest is noisy. A gap is at Γ. It passes over one filled level for every 20 anions, and up to as many empty ones that are spread over fewer than ten atoms. The optical permittivity is from r²SCAN in VASP.", "check_against_measurements": {"summary": "Barriers for holes were compared with 18 photoemission values from three groups, mostly of simple oxides on GaN. A change of insulator within one group's values was 0.63 eV off, against 1.03 eV for predicting no change, but among the metal oxides alone it was hardly better than predicting no change. Barriers for electrons failed the same check (1.6 eV off, no better than no change), and oxynitrides, the interface's own dipole and the other properties are unchecked.", "properties": {"barrier for holes": {"bar": "missed, with an error in a change of 0.63 eV, where 0.5 was allowed and predicting no change gives 1.03", "least_change_taken_as_resolved": "0.65 eV"}}, "failed": {"barrier for electrons": "an error in a change of 1.63 eV, against a bar of 0.50 and 1.60 for predicting no change"}}, "known_limit": "Against 12 measured cases on GaN and SiC, ten of this method's conduction edges were within about 0.8 eV, as often high as low. MgO's was about 3 eV too low, and that of an oxide of Al and Ti 1.5 eV too high. So a change in the barrier for electrons between insulators was no better than predicting none.", "caveats": ["By our own rule, a cell is partly crystallised if its cations' strongest Bragg peak is over half a perfect crystal's. Glassy ones have 0.15 to 0.4 of it, and some lie between.", "The hybrid's gaps of these glasses can miss those of real films by about 2 eV either way. Silica's is 9.9 eV against a measured 8.9 (Afanas'ev and Stesmans, 2000), and MgO's barriers on GaN are 2.3 eV for holes and 0.1 for electrons, against a measured 1.2 and 2.8 (Supardan and colleagues, 2019)."], "quench_ps": 13.8, "partly_crystallised": false, "density_g_cm3": 4.717, "optical_permittivity_zz": 3.589, "gap_ev": {"r2scan": 4.309, "hse06": 5.275, "dielectric_dependent_pbe0": 6.263, "dielectric_dependent_pbe0_with_vibrations": 6.07}, "cations": {"Si": {"anions_around": 4.0, "median_bond_angstrom": 1.625}, "Y": {"anions_around": 6.139, "median_bond_angstrom": 2.283}}, "largest_force_left_ev_angstrom": 0.044, "structure_from_learned_potential": {"lattice_angstrom": [[11.466, 0.0, 0.0], [0.0, 11.466, 0.0], [0.0, 0.0, 11.466]], "sites_fractional": [["O", 0.7492, 0.3662, 0.6674], ["Y", 0.6778, 0.4912, 0.3524], ["Y", 0.5895, 0.6792, 0.608], ["Y", 0.8539, 0.5239, 0.6161], ["O", 0.9897, 0.22, 0.8478], ["O", 0.9874, 0.6376, 0.6811], ["O", 0.428, 0.8322, 0.6484], ["Y", 0.8069, 0.2643, 0.2112], ["Y", 0.8565, 0.212, 0.724], ["Y", 0.9772, 0.8188, 0.7363], ["O", 0.494, 0.5472, 0.699], ["O", 0.0076, 0.5924, 0.3963], ["Y", 0.1261, 0.4592, 0.4949], ["Y", 0.1255, 0.5622, 0.7946], ["O", 0.2531, 0.4838, 0.3447], ["O", 0.2647, 0.7408, 0.3546], ["O", 0.6685, 0.4004, 0.1732], ["O", 0.0722, 0.3454, 0.3414], ["Y", 0.0387, 0.3102, 0.0044], ["O", 0.6526, 0.1572, 0.1796], ["Y", 0.2873, 0.0829, 0.0251], ["Si", 0.7229, 0.7188, 0.8304], ["O", 0.8493, 0.7605, 0.8773], ["O", 0.9836, 0.5026, 0.9239], ["O", 0.6889, 0.9302, 0.0304], ["Y", 0.5131, 0.8579, 0.0152], ["O", 0.1173, 0.7644, 0.8495], ["Y", 0.103, 0.81, 0.0337], ["O", 0.5519, 0.4258, 0.4643], ["Y", 0.5929, 0.7778, 0.3328], ["O", 0.7844, 0.587, 0.0359], ["O", 0.2552, 0.3134, 0.5558], ["Y", 0.6019, 0.5526, 0.0681], ["O", 0.9153, 0.1288, 0.3184], ["O", 0.1494, 0.1856, 0.1158], ["O", 0.6285, 0.7156, 0.9386], ["O", 0.9455, 0.9213, 0.0573], ["Y", 0.0215, 0.0503, 0.187], ["O", 0.6796, 0.8081, 0.7287], ["O", 0.1623, 0.8701, 0.6208], ["O", 0.4346, 0.9901, 0.9063], ["Y", 0.0627, 0.9849, 0.5003], ["Y", 0.3364, 0.1455, 0.5164], ["O", 0.4987, 0.1826, 0.4256], ["Y", 0.8086, 0.7891, 0.0758], ["O", 0.48, 0.8871, 0.2163], ["Si", 0.9168, 0.5445, 0.0404], ["O", 0.2218, 0.6645, 0.1214], ["O", 0.7242, 0.5933, 0.7588], ["Si", 0.4951, 0.9267, 0.5645], ["O", 0.8598, 0.0022, 0.7724], ["O", 0.3192, 0.0902, 0.6952], ["Y", 0.9456, 0.2478, 0.4573], ["O", 0.9051, 0.8696, 0.5509], ["O", 0.5015, 0.2985, 0.676], ["O", 0.6883, 0.179, 0.8489], ["O", 0.771, 0.7852, 0.267], ["O", 0.3928, 0.1508, 0.1877], ["O", 0.7844, 0.1403, 0.5589], ["Y", 0.2683, 0.9156, 0.299], ["O", 0.1925, 0.9474, 0.1327], ["O", 0.5531, 0.0357, 0.6335], ["O", 0.0451, 0.8888, 0.3324], ["O", 0.1836, 0.3677, 0.8457], ["O", 0.9833, 0.3861, 0.5971], ["Y", 0.4003, 0.4429, 0.576], ["Y", 0.277, 0.9141, 0.7865], ["Y", 0.1532, 0.2, 0.7468], ["Y", 0.75, 0.9645, 0.6233], ["O", 0.4039, 0.4086, 0.1624], ["O", 0.4628, 0.6657, 0.4577], ["Y", 0.9134, 0.7566, 0.3929], ["Y", 0.2478, 0.3011, 0.2437], ["O", 0.3121, 0.8111, 0.9656], ["Y", 0.3751, 0.5994, 0.2686], ["O", 0.6123, 0.8647, 0.506], ["Y", 0.6092, 0.4248, 0.7812], ["O", 0.904, 0.1754, 0.0744], ["O", 0.9319, 0.4346, 0.1328], ["Y", 0.529, 0.28, 0.0968], ["Y", 0.5283, 0.0682, 0.283], ["O", 0.1761, 0.0424, 0.8751], ["Y", 0.0868, 0.5308, 0.2292], ["O", 0.4396, 0.6629, 0.0733], ["O", 0.2042, 0.0734, 0.3946], ["O", 0.5735, 0.6149, 0.2485], ["O", 0.7426, 0.6274, 0.4855], ["O", 0.3978, 0.2279, 0.9481], ["O", 0.2876, 0.5865, 0.9087], ["Y", 0.2904, 0.7337, 0.538], ["O", 0.2377, 0.5681, 0.6163], ["O", 0.1782, 0.4134, 0.1027], ["O", 0.4102, 0.9555, 0.4541], ["Y", 0.4963, 0.1389, 0.7985], ["Y", 0.6372, 0.2625, 0.5278], ["Si", 0.3138, 0.6779, 0.0119], ["O", 0.7819, 0.3371, 0.3975], ["O", 0.0309, 0.1425, 0.6043], ["Y", 0.3236, 0.4075, 0.9701], ["O", 0.5325, 0.4224, 0.9533], ["O", 0.9813, 0.6597, 0.103], ["Y", 0.8088, 0.0564, 0.9532]]}, "structure_after_r2scan": {"lattice_angstrom": [[11.526, -0.092, 0.168], [-0.092, 11.653, 0.147], [0.168, 0.147, 11.288]], "sites_fractional": [["O", 0.7441, 0.3572, 0.6742], ["Y", 0.6588, 0.4745, 0.3472], ["Y", 0.5758, 0.6728, 0.6283], ["Y", 0.8374, 0.5194, 0.6244], ["O", 0.0126, 0.2291, 0.8309], ["O", 0.9904, 0.6256, 0.6635], ["O", 0.433, 0.8186, 0.6622], ["Y", 0.816, 0.2834, 0.1983], ["Y", 0.8738, 0.2149, 0.7165], ["Y", 0.9908, 0.7956, 0.7255], ["O", 0.4907, 0.5191, 0.6869], ["O", 0.0158, 0.6187, 0.3876], ["Y", 0.1092, 0.4924, 0.4957], ["Y", 0.1364, 0.5605, 0.7972], ["O", 0.2636, 0.5048, 0.3547], ["O", 0.265, 0.7752, 0.3601], ["O", 0.66, 0.3976, 0.1652], ["O", 0.0665, 0.3745, 0.3461], ["Y", 0.044, 0.3169, 0.9929], ["O", 0.6801, 0.1592, 0.1503], ["Y", 0.2853, 0.0796, 0.0246], ["Si", 0.7226, 0.7216, 0.8342], ["O", 0.8505, 0.7671, 0.8693], ["O", 0.9786, 0.5035, 0.9144], ["O", 0.675, 0.9352, 0.072], ["Y", 0.5019, 0.8601, 0.0311], ["O", 0.1262, 0.7492, 0.8446], ["Y", 0.1106, 0.8294, 0.0265], ["O", 0.5289, 0.3854, 0.4394], ["Y", 0.6177, 0.7504, 0.3533], ["O", 0.7848, 0.5934, 0.0333], ["O", 0.2607, 0.3139, 0.551], ["Y", 0.6014, 0.5548, 0.0626], ["O", 0.9225, 0.1569, 0.3001], ["O", 0.1519, 0.1898, 0.113], ["O", 0.6331, 0.7329, 0.95], ["O", 0.9432, 0.9222, 0.0667], ["Y", 0.0213, 0.0539, 0.1807], ["O", 0.6794, 0.8051, 0.7273], ["O", 0.1604, 0.8691, 0.6247], ["O", 0.4275, 0.9818, 0.903], ["Y", 0.0872, 0.0011, 0.505], ["Y", 0.3708, 0.1531, 0.516], ["O", 0.5393, 0.1315, 0.4044], ["Y", 0.809, 0.7937, 0.0766], ["O", 0.4916, 0.848, 0.2451], ["Si", 0.9163, 0.5512, 0.0333], ["O", 0.2194, 0.6692, 0.1292], ["O", 0.7124, 0.5934, 0.7726], ["Si", 0.4938, 0.9198, 0.5737], ["O", 0.8045, 0.0485, 0.7908], ["O", 0.3026, 0.0939, 0.6954], ["Y", 0.9446, 0.2582, 0.4503], ["O", 0.9128, 0.8822, 0.565], ["O", 0.5011, 0.2692, 0.6575], ["O", 0.6342, 0.2081, 0.8989], ["O", 0.7857, 0.792, 0.275], ["O", 0.4335, 0.0545, 0.1541], ["O", 0.7934, 0.1402, 0.5545], ["Y", 0.3107, 0.9471, 0.2939], ["O", 0.1941, 0.9499, 0.1488], ["O", 0.5501, 0.027, 0.6419], ["O", 0.0343, 0.9264, 0.3427], ["O", 0.1895, 0.378, 0.8427], ["O", 0.974, 0.3899, 0.5949], ["Y", 0.3888, 0.4585, 0.5419], ["Y", 0.2759, 0.9072, 0.7908], ["Y", 0.1682, 0.234, 0.716], ["Y", 0.7498, 0.9683, 0.6321], ["O", 0.3849, 0.3291, 0.1592], ["O", 0.4544, 0.6548, 0.4679], ["Y", 0.9298, 0.7821, 0.3957], ["Y", 0.2266, 0.2998, 0.259], ["O", 0.316, 0.8019, 0.9652], ["Y", 0.3703, 0.6439, 0.2779], ["O", 0.6076, 0.8656, 0.5057], ["Y", 0.5896, 0.3931, 0.7793], ["O", 0.9052, 0.1898, 0.0567], ["O", 0.9298, 0.4425, 0.1292], ["Y", 0.5397, 0.2646, 0.0743], ["Y", 0.5888, 0.0294, 0.2523], ["O", 0.165, 0.9865, 0.911], ["Y", 0.0863, 0.5416, 0.2199], ["O", 0.4353, 0.6555, 0.0774], ["O", 0.2326, 0.1049, 0.3865], ["O", 0.5716, 0.6086, 0.2479], ["O", 0.7146, 0.6131, 0.4913], ["O", 0.3822, 0.2246, 0.9309], ["O", 0.2883, 0.5785, 0.9172], ["Y", 0.2901, 0.7478, 0.5415], ["O", 0.2348, 0.5762, 0.6155], ["O", 0.1727, 0.4186, 0.1071], ["O", 0.3887, 0.9506, 0.4869], ["Y", 0.4849, 0.1304, 0.799], ["Y", 0.6415, 0.2445, 0.5162], ["Si", 0.311, 0.6714, 0.0154], ["O", 0.7798, 0.3399, 0.3929], ["O", 0.0333, 0.1531, 0.5952], ["Y", 0.3226, 0.3978, 0.9813], ["O", 0.5197, 0.4283, 0.9575], ["O", 0.9838, 0.6632, 0.09], ["Y", 0.7693, 0.0831, 0.9805]]}, "run_times": ["r²SCAN and HSE06 on the channel's crystal in our DFT code (4 atoms): 11 s on 16 vCPUs (Intel Xeon).", "melt, quench and vibrations of the glass with PET-MAD, 6 runs (102 atoms): 940 to 2,115 s each on 4 vCPUs (AMD EPYC, Intel Xeon).", "r²SCAN relaxation of the glass in our DFT code, 6 runs (102 atoms): 167 to 469 s each on 16 vCPUs (AMD EPYC, Intel Xeon).", "levels of the glass in our DFT code, once with HSE06 and twice with dielectric-dependent PBE0, 6 runs (102 atoms): 212 to 444 s each on 16 vCPUs (AMD EPYC, Intel Xeon).", "melt and quench of the insulator on the channel with PET-MAD, 10 runs (279 atoms): 1,203 to 3,308 s each on 16 vCPUs (AMD EPYC).", "r²SCAN relaxation of the stack in our DFT code, 10 runs (369 atoms): 279 to 573 s each on 16 vCPUs (AMD EPYC, Intel Xeon)."]}